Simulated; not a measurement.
{"title": "H• breaking the Ge–Ge back bond of (*Ge)₂GeH₂, on Si₀.₅Ge₀.₅(100)-(2×1), with one H on each dimer atom (after 1 H₂)", "sort": "a radical's attack on a back bond", "process": "chemical etching, by neutral molecules or atoms in a vacuum, with no ions, light or solvent", "equation": "(*Ge)₂GeH₂ + H(g) → (*Ge)GeH₃ + *Ge•", "notation": "A star marks an atom that is bound to the rest of the solid, a dot a dangling bond, and (g) one molecule or atom in the gas.", "surface": "Si₀.₅Ge₀.₅(100)-(2×1), with one H on each dimer atom. The surface had already been through (*Ge)₂(*SiH)GeH + H₂(g) → (*Ge)₂GeH₂ + *SiH₂. Each earlier step gave the lowest such product that a search found, whatever its barrier.", "molecules": ["H, hydrogen atom"], "series": [{"series": "A radical breaks one of a surface atom's bonds (the etchant: H; the atom's end groups: H₂; the atom's bonds to the solid: 2; the atom that the radical attacks: the reacting one; the earlier steps: 1 × H₂; the kind of bond: one to the solid)", "what_changes": "the surface and its site, and where an atom has unlike bonds the one that breaks", "here": "Si₀.₅Ge₀.₅(100)-(2×1), with one H on each dimer atom; site 1; (*Ge)₂GeH₂; bond to *Ge (a back bond)"}, {"series": "A radical breaks one of a surface atom's bonds (the etchant: H; the surface: Si₀.₅Ge₀.₅(100)-(2×1), with one H on each dimer atom; the site: 1; the atom's end groups at first: H; the atom that the radical attacks: the reacting one; the kind of bond: one to the solid; the earlier steps' gas: H₂)", "what_changes": "the number of earlier steps on that atom, and where an atom has unlike bonds the one that breaks", "here": "1, (*Ge)₂GeH₂, bond to *Ge (a back bond)"}], "method": {"slab": "The slab was cut from the bulk crystal, with 7 atomic layers and an H-capped back. The lowest 2 layers and their H are held. For this record DFT relaxed all but the 32 held atoms of the slab's 82 (Ge₂₈Si₂₈H₂₆), in a periodic cell of 11.07 by 11.07 Å at 90° (1.22 nm²) that is 25 Å high.", "dft": "Plane-wave PAW DFT, with a cutoff of 510 eV (around which the plane waves fade out), a 2×2 mesh of k-points shifted from Γ by 0.5 and 0.5 of a step, Gaussian smearing of 0.01 eV and a dipole correction. Each gas is one molecule in a box, at the same cutoff. Structures were converged on r²SCAN+rVV10's own forces, to 0.03 eV/Å unless a doubt says otherwise, by our optimiser, in which a learned potential only chooses the next point. Each energy is then a single point with a search for lower electronic states, magnetic ones included. The values in HSE06-D3(BJ), rev-vdW-DF2 and RPBE are such single points on r²SCAN+rVV10's structures, and not those methods' own minima or saddles. RPBE has no dispersion term, so can put a state that dispersion binds, as it does a large adsorbed molecule, far too high.", "search": "Paths were searched with the potential PET-MAD (PET-MAD-S 1.6, learned from r²SCAN without spin), with D3(BJ) added. From 2 choices of reacting atoms it relaxed 80 poses with the bonds half made, tried to climb from 9 of them to saddles, and drove the bonds from 10 other starts, and found 4 paths, repeats included. The lowest paths, if any, were then tried in DFT. A lower path, or another reaction altogether, may exist. Any barrier between the gas and the path's start wasn't searched for in DFT. Beside those counts, a second search from 30 new starts, with another learned potential, offered DFT no further path. Paths that begin after some other reaction were refused. That was so for 6 of the first search's tries, so another reaction may come first. The lowest product was also sought by a second search, from new starts. Products with no other broken bond were also sought from every side of the bond. The searches for paths gave DFT none of this step. In a further try DFT led the etchant to the bond along 5 open lines, which PET-MAD had helped to choose. On a line, one of the etchant's atoms was held near points 0.2 Å apart while the rest relaxed roughly, and was then let go. Saddles were sought freely from the humps of any line that ended as asked. Of 5 starts, 5 gave the step's new bonds with no other change, and none took the etchant to another atom or bond. The path that is given came from that try.", "clusters": "A value “on a cluster” is the slab's in HSE06-D3(BJ), plus the named method's less HSE06-D3(BJ)'s on H15Ge3Si3, which is cut from each structure around the reacting atoms, with H on its 11 cut bonds. A gas is its own cluster. Those runs are the DFT code's, all-electron and scalar-relativistic, with the functionals in x2c-TZVPPall with added diffuse functions, and with no counterpoise correction. CCSD(T) is on restricted Hartree–Fock orbitals, with a frozen core and frozen natural orbitals, in x2c-TZVPPall, and MP2 adds the step to x2c-QZVPPall with diffuse functions, without extrapolating. Whatever the cluster leaves out, such as most of a molecule's binding by dispersion, stays the hybrid's. As a test of the cut, the change from r²SCAN+rVV10 to HSE06-D3(BJ) in the reaction energy differs by 0.01 eV between cluster and slab, or 1% of that value.", "zero_point_terms": "They are harmonic, from the vibrations of 10 atoms at and around the reacting bonds, with all the others held.", "warnings": "The optimiser's points go through the program's interface for dynamics, which can warn of a trajectory's energy whenever the search jumps to an unrelated structure. A real change of electronic state at a given structure shows against its single point, and is then listed as a doubt."}, "known_errors": ["For five abstractions of H from silanes and germane by H or Br atoms in the gas, whose measured activation energies are 0.03 to 0.22 eV, r²SCAN+rVV10 and HSE06-D3(BJ) gave no barrier, and CCSD(T) on r²SCAN+rVV10's paths was 67% too low, so all missed our mark. The highest step of one atom's removal didn't predict the measured activation energies of eight whole etches of Si and SiO₂, and missed our mark. Three of those, all by halogens or their atoms, had a stage for which no path to a stable product was found, and the other five were off by 0.8 eV on average (about 80%).", "In a random 44 steps with a whole barrier, a harder search from another seed moved that by a mean 0.04 eV (3%), and lowered no highest saddle by over 0.05 eV, but in two it found only a barrier 0.3 or 0.5 eV (5 or 48%) higher. Of eight with a partial or stray path, it lowered one by 1.05 eV (75% of those barriers' mean). Of 11 with no barrier, it gave a saddle in one. ", "Energies are electronic ones, extrapolated to no smearing, with no zero-point, thermal or entropy terms and no spin–orbit coupling. They hold for this slab and coverage, and the slab's size wasn't varied for this case.", "A surface that earlier steps prepared may not be in its lowest form. "], "doubts": ["Semilocal DFT spreads an unpaired electron too widely, which usually lowers a radical's barriers, and can remove them.", "The alloy is one random arrangement, with each layer half Ge and every dimer Si–Ge, whereas Ge gathers at a real face."], "reacting_bonds": {"mechanism_searched": "The radical binds to the reacting Ge atom, and the bond parts. An attack on the bond's other atom is another step.", "site_and_mechanism": "directly", "bonds_to_form": ["Ge52–H83"], "bonds_to_break": ["Ge52–Ge45"]}, "outcome": "No barrier was found along this path. DFT followed it to the reacted state. It starts 0.06 eV below the reactants apart, with the gas's nearest atom 2.7 Å from one of the surface's. The etchant was led in along one line, and was let go 1.8 Å from the atom at which it was aimed. From any point to a later one the energy rose by no more than 0.01 eV. A free etchant may well be drawn to another atom first.", "values": [{"quantity": "barrier from the path's start to its end", "definition": "No saddle was found, in r²SCAN+rVV10. The other methods didn't test that.", "eV": {"r²SCAN+rVV10": 0.0}}, {"quantity": "reaction energy", "definition": "The energy of the path's end less that of the reactants apart. It's negative where the step releases energy. The product is the minimum in which this path ends, and may not be the lowest.", "eV": {"r²SCAN+rVV10": -1.09, "CCSD(T) on a cluster": -1.02, "HSE06-D3(BJ)": -1.01, "rev-vdW-DF2": -1.22, "RPBE": -1.06, "ωB97M-V on a cluster": -1.12}, "agreement": "The slab's 3 methods with dispersion agree on the sign, and span 0.21 eV, or 19% of r²SCAN+rVV10's value. RPBE, without dispersion, has the same sign as r²SCAN+rVV10.", "zero_point_term_to_add_eV": {"r²SCAN+rVV10": 0.19}}], "notes": ["A separate search over sites and conformers found no product of this equation alone that lies more than 0.05 eV below this path's."], "states": {"about": "All of these are r²SCAN+rVV10's, unless a key names another method. An atom's number is its place in the cell, and a bonded neighbour is any atom within about 1.3 times the sum of the covalent radii, which at a saddle can be a mere contact. Energies count from the surface before the step, with any arriving gas far away. Stiff vibrations are the harmonic ones above 1300 cm⁻¹, of the atoms around the reacting bonds alone. Bader's charges are left out where their basins were doubtful, and on a slab with covalent bonds between like atoms, where their signs can mislead. Löwdin's are on another scale, and are too positive by the electrons that their orbitals miss, as their mean shows. Atoms' moments are Hirshfeld's. A slab's gap and edges are those of the whole thin slab at its k-points, surface states and underside included, so they aren't the material's own. Those points omit Γ, so they can overstate even the slab's gap, and serve only to compare states. The dipole is the whole cell's, and is positive where its positive end is on top.", "in_order": [{"state": "the surface before the step", "is": "a minimum", "lengths_Å": {"Ge52–Ge45": 2.43}, "stiff_vibrations_per_cm": [2066, 2104, 2160], "bonded_neighbours_Å": {"Ge45": "Si53 2.40, Si37 2.41, Si40 2.43, Ge52 2.43", "Ge52": "H81 1.53, H76 1.54, Ge44 2.43, Ge45 2.43"}, "loewdin_charges_e": {"Ge45": -0.07, "Ge52": 0.17, "mean of all atoms": 0.03}, "gap_eV": {"r²SCAN+rVV10": 1.74, "HSE06-D3(BJ)": 2.14}, "band_edges_from_the_vacuum_eV": {"r²SCAN+rVV10": {"highest_filled": -5.07, "lowest_empty": -3.32}, "HSE06-D3(BJ)": {"highest_filled": -5.28, "lowest_empty": -3.14}}, "dipole_e_Å": 0.01}, {"state": "the arriving gas", "is": "an atom of H", "bonded_neighbours_Å": {"H83": "none"}, "loewdin_charges_e": {"H83": 0.0, "mean of all atoms": 0.0}, "moments_muB": {"molecule": 1.0, "H83": 1.0}}, {"state": "the path's start", "is": "no minimum, but the outer end of the line along which the etchant was led", "energy_eV": -0.06, "lengths_Å": {"Ge52–H83": 3.23, "Ge52–Ge45": 2.43}}, {"state": "the path's end", "is": "a minimum", "energy_eV": -1.09, "lengths_Å": {"Ge52–H83": 1.54, "Ge52–Ge45": 3.41}, "stiff_vibrations_per_cm": [2065, 2098, 2139, 2161], "bonded_neighbours_Å": {"Ge45": "Si37 2.38, Si53 2.38, Si40 2.42", "Ge52": "H81 1.52, H76 1.53, H83 1.54, Ge44 2.44", "H83": "Ge52 1.54"}, "loewdin_charges_e": {"Ge45": -0.08, "Ge52": 0.25, "H83": -0.04, "mean of all atoms": 0.03}, "moments_muB": {"cell": -1.0, "Ge45": -0.48}, "gap_eV": {"r²SCAN+rVV10": 0.7, "HSE06-D3(BJ)": 1.04}, "dipole_e_Å": 0.0}]}, "structures": {"about": "Positions in Å of the reacting groups and the atoms that hold them, with the vacuum along +z. The minima and saddles are r²SCAN+rVV10's. The slab is periodic in its plane, so two bonded atoms may be printed a cell apart.", "the path's start": "Si37 8.24 5.50 12.42; Si40 11.13 2.77 12.55; Ge44 6.86 1.39 13.94; Ge45 9.67 4.21 13.86; Ge52 8.42 2.68 15.28; Si53 10.52 6.05 15.13; H76 9.44 1.68 15.86; H81 7.77 3.39 16.46; H83 7.87 1.18 18.09", "the path's end": "Si37 8.24 5.54 12.39; Si40 11.11 2.76 12.55; Ge44 6.87 1.37 13.99; Ge45 9.66 4.25 13.78; Ge52 8.26 1.99 15.91; Si53 10.49 6.03 15.13; H76 9.75 1.88 15.58; H81 7.97 3.33 16.55; H83 7.95 0.88 16.93"}, "run_times": ["search for the lowest product with the learned potential PET-MAD and D3(BJ), 2 runs (82 to 83 atoms): 212 to 220 s each on 16 vCPUs (AMD EPYC).", "r²SCAN+rVV10 relaxation, with the learned potential PET-MAD choosing the steps, 9 runs (80 to 83 atoms): 28 to 812 s each on 16 vCPUs (AMD EPYC, Intel Xeon).", "r²SCAN+rVV10 single point, with a search for lower electronic states, 13 runs (80 to 83 atoms): 54 to 570 s each on 16 vCPUs (AMD EPYC, Intel Xeon).", "r²SCAN+rVV10 relaxation of a molecule in the DFT code, with the learned potential PET-MAD choosing the steps, 2 runs (1 to 2 atoms): 10 to 36 s each on 8 vCPUs (AMD EPYC).", "r²SCAN+rVV10 single point of a molecule in the DFT code, with a search for lower electronic states, 2 runs (1 to 2 atoms): 17 to 39 s each on 8 vCPUs (AMD EPYC).", "relaxations with the learned potential PET-MAD and D3(BJ) (82 atoms): 126 s on 8 vCPUs (AMD EPYC).", "search for the step's paths with the learned potential PET-MAD and D3(BJ), 2 runs (83 atoms): 291 to 302 s each on 16 vCPUs (AMD EPYC, Intel Xeon).", "starts for a second search with the learned potential PET-MAD and D3(BJ), 2 runs (83 atoms): 182 to 240 s each on 8 vCPUs (AMD EPYC).", "searches for saddles and their ends with a learned potential, and not DFT, 2 runs (83 atoms): 49 to 50 s each on one shared H100.", "r²SCAN+rVV10 search for saddles and their ends in the DFT code, with the learned potential PET-MAD choosing the steps, 2 runs (83 atoms): 720 to 3,769 s each on 16 vCPUs (AMD EPYC).", "rev-vdW-DF2 single point of a molecule in the DFT code, with a search for lower electronic states (1 atoms): 11 s on 8 vCPUs (AMD EPYC).", "RPBE single point of a molecule in the DFT code, with a search for lower electronic states (1 atoms): 8 s on 8 vCPUs (AMD EPYC).", "HSE06-D3(BJ) single point of a molecule in the DFT code, with a search for lower electronic states (1 atoms): 8 s on 8 vCPUs (AMD EPYC).", "rev-vdW-DF2 single point, with a search for lower electronic states, 4 runs (82 to 83 atoms): 81 to 186 s each on 16 vCPUs (AMD EPYC, Intel Xeon).", "RPBE single point, with a search for lower electronic states, 4 runs (82 to 83 atoms): 37 to 278 s each on 16 vCPUs (AMD EPYC, Intel Xeon).", "HSE06-D3(BJ) single point, with a search for lower electronic states, 3 runs (82 to 83 atoms): 16 to 20 s each on one H200.", "r²SCAN+rVV10 force constants by finite differences in the DFT code, 5 runs (82 to 83 atoms): 331 to 1,495 s each on 16 vCPUs (AMD EPYC, Intel Xeon).", "r²SCAN+rVV10 force constants by finite differences in the DFT code (1 atoms): 29 s on 8 vCPUs (AMD EPYC).", "single points of a molecule or a capped cluster in HSE06-D3(BJ), ωB97M-V, r²SCAN+rVV10, in a triple-zeta basis, in the DFT code, 5 runs (1 to 28 atoms): 4 to 82 s each on 8 vCPUs (AMD EPYC, Intel Xeon).", "search for open lines to the bond with the learned potential PET-MAD and D3(BJ) (83 atoms): 346 s on 16 vCPUs (AMD EPYC).", "r²SCAN+rVV10 search for a direct attack in the DFT code, with the learned potential PET-MAD choosing the steps, 5 runs (83 atoms): 835 to 3,089 s each on 16 vCPUs (AMD EPYC, Intel Xeon).", "first guesses at the step's saddles with the learned potential PET-MAD and D3(BJ) (83 atoms): 93 s on 16 vCPUs (Intel Xeon).", "relaxations with a learned potential, and not DFT (83 atoms): 18 s on one shared H100.", "checks of the proposed structures with the learned potential PET-MAD and D3(BJ) (83 atoms): 12 s on 8 vCPUs (AMD EPYC).", "search for an intact product with the learned potential PET-MAD and D3(BJ) (83 atoms): 526 s on 16 vCPUs (AMD EPYC).", "HSE06-D3(BJ) single point, with a search for lower electronic states (83 atoms): 768 s on 16 vCPUs (Intel Xeon).", "CCSD(T) of a molecule or a capped cluster in a triple-zeta basis, with MP2 in a quadruple-zeta one, in the DFT code, 2 runs (20 to 21 atoms): 271 to 396 s each on 16 vCPUs (AMD EPYC, Intel Xeon).", "CCSD(T) of a molecule or a capped cluster in a triple-zeta basis, with MP2 in a quadruple-zeta one, in the DFT code (1 atoms): 3 s on 8 vCPUs (AMD EPYC)."]}